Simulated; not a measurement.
{"formula": "LaYbO3", "space_group": "Pnma", "property": "Bader charges", "method": {"name": "r²SCAN, with Bader's analysis of the density", "program": "our DFT code", "known_error": "In our tests on over 100 crystals, our DFT code's and VASP's mean charges of an element differed by 0.01 e in the median, and by about 0.3 e at most, in perchlorates, where our DFT code's match a calculation with all the electrons."}, "notes": ["A Bader charge is not an oxidation state: in a salt it's usually smaller, and in an alloy it also counts how the atoms share the space.", "Our own script averages the atoms' charges, and gives any maximum of the density on a bond between two like atoms of a non-metal or metalloid to those atoms.", "The values leave out spin–orbit coupling.", "The remaining notes are on the crystal's structure and ground state.", "r²SCAN binds trivalent Yb too weakly, by about 0.6 eV for each Yb atom beyond its usual error, and divalent YbCl₂ by 0.4, in our tests against measurement. It also puts Yb's filled 4f levels too high, which narrows the gap of a compound of divalent Yb or closes it.", "Beside the open 4f shell of trivalent Ce, Eu or Yb, the gap in r²SCAN usually opens at the 4f levels, and was 4 to 8 times too narrow in our tests on five oxides.", "With spin–orbit coupling a gap in r²SCAN is usually too narrow, so it needn't be nearer the real one than the gap without.", "r²SCAN can choose the wrong magnetic order, or give one to a crystal that really has none."], "caution": "The crystal's structure or ground state is in some doubt; see the notes after the results.", "structure": {"cell": {"a": 6.015, "b": 8.406, "c": 5.835}, "sites": [["La", "4c", 0.0491, 0.25, 0.4845], ["Yb", "4a", 0, 0, 0], ["O", "4c", 0.4452, 0.25, 0.6225], ["O", "8d", 0.1975, 0.5658, 0.6966]], "relaxed_in": "r²SCAN", "starting_structure": "a calculated one from the Materials Project"}, "values": {"mean_charges_e": {"La": 2.11, "Yb": 2.11, "O": -1.41}, "mean_basin_volumes_Å3": {"La": 18.8, "Yb": 11.9, "O": 14.4}}, "ground_state": {"method": "r²SCAN", "program": "our DFT code", "energy_above_hull_meV_per_atom": 0, "magnetic_order": "ferromagnetic", "kind_of_order_is_decided_in_this_method": false}, "notes_on_the_results": {"notes": ["The remaining notes are on the crystal's structure and ground state.", "The crystal's relaxation began in space group Pna2_1 with 20 atoms in the primitive cell, and ended within 0.03 Å of the higher symmetry of space group Pnma.", "The magnetic order is undecided, since the lowest states are too close to rank with confidence.", "The gap depends on the order: in r²SCAN and on the same k-points, another state, with opposed spins and no net moment, has a gap that is 0.10 eV wider."]}, "run_times": {"this_property": ["Our DFT code, r²SCAN single point with Bader charges (20 atoms, 144 k-points, spin-polarised): 2.7 min on 16 vCPUs (AMD EPYC)."]}}